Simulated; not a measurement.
{"formula": "Ga2Si2O7", "space_group": "P2_1/c", "property": "electric field gradients and quadrupole couplings", "method": {"name": "r²SCAN", "program": "dft", "known_error": "In our tests on 74 crystals, 83 quadrupole couplings of various elements lay typically 10% from the measured ones, and within 25% four times in five, though small ones can be far off."}, "notes": ["The gradients are for atoms at rest. Vzz is the tensor's principal value of largest size. A coupling is the size of eQVzz/h, for the isotope's tabulated quadrupole moment Q (Stone, IAEA, INDC(NDS)-0833, 2021). A site's number counts its element's sites in the structure's order.", "The remaining notes are on the crystal's structure and ground state.", "The gap in r²SCAN is typically 20 to 30% too narrow, by our tests."], "caution": "The crystal's structure or ground state is in some doubt; see the notes after the results.", "values": {"sites": {"Ga": {"Vzz_1e21_V_per_m2": -7.88, "asymmetry": 0.34, "Vzz_axis": "towards a neighbouring O", "isotope": "69Ga", "quadrupole_coupling_size_MHz": 32.6, "highest_NQR_line_MHz": 16.6}, "Si": {"Vzz_1e21_V_per_m2": -2.31, "asymmetry": 0.65}, "O1": {"Vzz_1e21_V_per_m2": 9.8, "asymmetry": 0.13, "isotope": "17O", "quadrupole_coupling_size_MHz": 6.07, "highest_NQR_line_MHz": 1.81}, "O2": {"Vzz_1e21_V_per_m2": -7.99, "asymmetry": 0.44, "isotope": "17O", "quadrupole_coupling_size_MHz": 4.94, "highest_NQR_line_MHz": 1.43}, "O3": {"Vzz_1e21_V_per_m2": 8.89, "asymmetry": 0.44, "isotope": "17O", "quadrupole_coupling_size_MHz": 5.51, "highest_NQR_line_MHz": 1.59}, "O4": {"Vzz_1e21_V_per_m2": -8.58, "asymmetry": 0.32, "isotope": "17O", "quadrupole_coupling_size_MHz": 5.31, "highest_NQR_line_MHz": 1.56}}}, "structure": {"cell": {"a": 4.739, "b": 9.414, "c": 5.525, "beta": 102.29}, "sites": [["Ga", "4e", 0.3487, 0.1823, 0.6462], ["Si", "4e", 0.1519, 0.6014, 0.332], ["O", "2a", 0, 0, 0], ["O", "4e", 0.103, 0.2091, 0.3102], ["O", "4e", 0.2991, 0.5085, 0.1505], ["O", "4e", 0.4043, 0.7018, 0.5019]], "relaxed_in": "r²SCAN", "starting_structure": "a calculated one from the Alexandria database"}, "ground_state": {"method": "r²SCAN", "program": "dft", "energy_above_hull_meV_per_atom": 32, "magnetic_order": "none"}, "notes_on_the_results": {"notes": ["By Löwdin's projections, Ga's p orbital along the axis of Vzz holds 0.41 electrons, and the two across it 0.39 each on average. These counts move charge from anions to cations, so they compare only between sites with like neighbours, and to about 0.03 electron. So small an imbalance says little about the gradient.", "The remaining notes are on the crystal's structure and ground state.", "Learned potentials relaxed some other structures of this formula and put them higher, and DFT didn't calculate them, so one may still be lower."]}, "run_times": {"this_property": ["r²SCAN single point with electric field gradients (22 atoms, 168 k-points): 11 s on 16 vCPUs (AMD EPYC).", "r²SCAN single point (22 atoms, 168 k-points): 11 s on 16 vCPUs (Intel Xeon).", "Together these used 5.9 vCPU-minutes."]}}